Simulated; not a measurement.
{"material": "amorphous SiO₂/largely crystalline HfO₂ with an oxide layer of 75% Te and 25% Dy", "family": "dipole layers between amorphous silica and largely crystalline hafnia", "design": {"dopant": "Te", "codopant": "Dy", "share": 25}, "added_cations_1e14_per_cm2": {"Dy": 1.81, "Te": 5.44}, "method": "Learned potentials made this structure. NEP89 quenched the two films, and PET-MAD relaxed them, and then, with every mass set to 25 u, melted the middle of the stack at 5000 K, held it at 3200 K for 4.5 ps, cooled it to 1400 K in 9 ps and then to 100 K, and relaxed it. r²SCAN in our DFT code at 500 eV (PAW, Γ point, dipole correction) then relaxed it for up to 12 steps, towards 0.12 eV/Å. Atoms tagged 0 stayed where the potentials put them, and those tagged 2 moved as one body. The undoped stacks' and crystalline oxides' values were calculated beforehand in our DFT code, with the same PAW files. A threshold shift is the vacuum step of a blank, which is the same stack with a layer of HfO₂, less this stack's. The learned potential is poor for open 4f shells, so it melted Y in place of Dy, and only the DFT relaxation tells the two apart. There Dy is trivalent, with its 4f electrons held in the core, so their levels are left out of the gap.", "check_against_measurements": "This method missed its check: for six elements, differences between mean shifts were 0.32 V off, where 0.25 was allowed and predicting no change gives 0.44. That supports a large change's direction, and not its size. The other quantities are unchecked. Measured with Dy alone, in other stacks: about −0.25 V from a 1 nm cap, of which an unknown share reached the interface (Van Elshocht et al., Journal of Vacuum Science and Technology B 27, 209, 2009). No measured shift was compared for Te.", "limits": "There is no silicon channel, gate metal or fixed charge, and the layer was put at the interface by hand. The potentials have no explicit long-range electrostatics. PET-MAD's energies favour large dipoles more than r²SCAN's do, so it probably exaggerates differences between layers. The slab's free faces can set its gap. The melt's height is fixed by an assumed volume for each oxide, which the added thickness mostly repeats.", "note": "This is one small glass. Its step scatters from glass to glass by 0.6 to 1.2 V, depending on the layer, so only the mean of many is a prediction. A state's shares are as our DFT code divides it among the atoms, and another division would give other shares.", "caution": "Some of these results are doubtful; see the notes after them.", "zero_of_the_shifts": "The blank only adds HfO₂ to HfO₂, which should shift nothing, yet its vacuum step lies 0.26 ± 0.05 V from that of the stack with no layer, for an unknown cause. So the zero of these shifts is unsure by about that much, and those from the blank were mostly more negative than the measured ones.", "threshold_shift_of_all_cells_V": {"mean": -0.775, "standard_error": 0.076, "cells": 127, "mean_from_the_stack_with_no_layer": -0.503}, "r2SCAN": {"vacuum_step_hafnia_less_silica_eV": -0.4, "slab_gap_eV": 2.812, "highest_filled_state_shares": {"O": 0.74, "Si": 0.0, "Hf": 0.06, "Dy": 0.0, "Te": 0.19}, "lowest_empty_state_shares": {"O": 0.45, "Si": 0.02, "Hf": 0.02, "Dy": 0.03, "Te": 0.48}, "threshold_shift_V": -0.745, "largest_force_left_eV_per_angstrom": 0.183, "dopants": {"Dy": {"effective_coordination_number": 5.44, "oxygen_bond_angstrom": 2.259, "share_of_its_oxygens_on_Si": 0.18, "share_of_its_oxygens_on_Hf": 0.55}, "Te": {"effective_coordination_number": 3.72, "oxygen_bond_angstrom": 1.961, "share_of_its_oxygens_on_Si": 0.09, "share_of_its_oxygens_on_Hf": 0.78}}, "Si_O_Si_bridges": 46, "oxygens_on_one_Si": 4, "O_O_bonds": 0}, "structure_from_the_learned_potentials": {"cell_angstrom": [10.5, 10.5, 30.0], "elements": "O O O O O O O O O Si O O Si Si O Si Si Si O O O O O O O Si O O O O O Si O O O O O O O O O O Si Si Si O Si O O O Si O O O Si Si O O Si Si Si O Si O Si Si O O Si O Si Si O Hf O O Hf Hf Hf O O Hf Hf O O O O Hf O O O O Hf Hf Hf Hf Hf O O O O Hf Hf O O O Hf O Hf O O O Hf Hf O O Hf O O Hf O Hf O O O Hf Hf O O O O O O Hf O O O O O O O O O O O O Dy O Te Dy O Te O O O O O Te O O Te O O Te Te O O", "tags": "01101110110101000101001000100111001000011100110111111101000100000100111121112212122111121122111111222112222212221121222222121221111122122212111111111111111111111111111", "positions_angstrom": [[2.528, 2.356, 7.872], [2.279, 8.482, 11.284], [9.781, 0.284, 10.584], [9.384, 2.866, 5.599], [3.931, 0.456, 16.824], [9.754, 2.171, 12.07], [0.198, 8.68, 12.881], [5.701, 1.542, 8.257], [4.597, 5.085, 12.927], [2.436, 8.633, 9.632], [9.777, 0.232, 5.869], [8.321, 4.091, 12.203], [1.121, 2.605, 8.646], [8.207, 2.566, 11.712], [4.651, 5.591, 5.329], [5.046, 5.304, 8.483], [5.757, 1.38, 6.644], [10.263, 9.586, 9.653], [10.267, 6.33, 7.684], [7.161, 1.828, 12.691], [6.161, 8.542, 7.987], [0.676, 4.146, 8.489], [5.559, 7.66, 12.816], [8.3, 8.687, 6.317], [2.06, 7.514, 8.47], [2.782, 2.344, 6.253], [1.385, 0.462, 12.157], [6.246, 7.569, 5.544], [6.214, 5.723, 7.452], [9.898, 8.22, 10.431], [1.345, 9.801, 9.337], [8.396, 5.453, 11.371], [2.756, 3.814, 5.565], [6.211, 10.37, 6.17], [7.588, 2.47, 10.179], [10.495, 1.789, 7.804], [9.468, 9.701, 8.323], [2.093, 6.323, 6.16], [4.251, 1.66, 6.031], [3.972, 9.046, 9.385], [1.159, 2.197, 10.203], [6.386, 8.519, 10.45], [6.706, 8.83, 6.49], [8.045, 3.649, 6.185], [1.674, 9.361, 12.561], [5.213, 1.807, 10.88], [3.29, 5.213, 6.148], [8.073, 8.726, 12.419], [4.637, 1.571, 13.521], [4.838, 6.614, 9.411], [5.908, 6.072, 12.854], [5.532, 3.985, 9.325], [5.825, 10.151, 12.362], [10.497, 7.507, 15.988], [1.117, 7.121, 7.199], [5.661, 1.247, 12.36], [1.428, 1.684, 5.604], [7.371, 4.934, 5.357], [9.78, 4.975, 8.451], [0.329, 1.299, 11.262], [6.162, 5.963, 5.846], [6.855, 2.518, 6.209], [9.676, 9.382, 6.752], [8.59, 4.231, 7.625], [10.389, 1.69, 6.173], [5.338, 8.166, 9.295], [3.717, 4.89, 7.678], [0.492, 8.458, 6.507], [6.478, 8.748, 12.034], [9.07, 5.273, 9.901], [6.01, 2.449, 9.605], [9.492, 8.048, 12.0], [3.605, 9.121, 24.671], [3.587, 4.347, 19.31], [3.636, 8.233, 17.122], [2.722, 3.204, 14.63], [1.856, 2.72, 24.241], [1.856, 7.969, 24.238], [0.208, 4.29, 19.26], [7.108, 6.68, 24.607], [3.526, 0.283, 21.014], [3.605, 5.305, 23.14], [5.356, 7.968, 24.239], [3.704, 8.045, 20.204], [7.261, 3.036, 17.003], [8.023, 8.111, 16.199], [7.017, 2.734, 20.432], [0.109, 0.055, 23.14], [0.225, 0.299, 20.951], [0.076, 8.124, 20.742], [0.104, 3.871, 24.664], [5.354, 9.435, 22.851], [0.049, 9.519, 19.193], [5.286, 1.431, 20.517], [5.486, 6.728, 20.512], [8.93, 6.4, 17.081], [7.177, 3.968, 18.83], [5.238, 10.268, 19.249], [0.107, 6.681, 24.607], [3.607, 1.431, 24.613], [1.856, 4.184, 22.849], [7.176, 9.533, 19.191], [3.417, 9.488, 18.734], [8.858, 9.439, 22.847], [1.858, 1.458, 22.659], [8.859, 6.71, 22.653], [8.856, 2.718, 24.234], [0.107, 9.122, 24.665], [8.852, 1.744, 20.527], [7.103, 3.869, 24.66], [5.352, 1.456, 22.653], [7.107, 1.429, 24.604], [8.808, 6.906, 20.534], [1.887, 7.075, 20.53], [5.356, 6.707, 22.655], [8.844, 0.218, 19.213], [5.354, 2.719, 24.234], [8.855, 4.188, 22.846], [8.861, 1.459, 22.651], [0.105, 5.304, 23.139], [1.858, 6.706, 22.655], [7.106, 0.053, 23.138], [0.122, 2.836, 20.847], [3.606, 3.872, 24.666], [7.074, 8.102, 20.653], [7.105, 5.304, 23.138], [3.606, 0.054, 23.144], [0.05, 5.574, 20.885], [7.178, 5.621, 21.095], [3.624, 5.611, 21.006], [1.8, 0.204, 18.904], [1.878, 3.233, 18.814], [1.859, 9.433, 22.847], [8.857, 7.971, 24.235], [5.508, 5.067, 19.313], [3.606, 6.679, 24.61], [0.106, 1.43, 24.61], [5.353, 4.186, 22.844], [5.256, 2.397, 18.495], [7.106, 9.12, 24.664], [7.082, 0.274, 20.972], [3.875, 2.903, 20.651], [3.973, 5.596, 17.34], [5.916, 7.625, 18.479], [6.828, 5.913, 11.481], [2.012, 5.682, 19.123], [3.1, 0.955, 14.762], [1.586, 8.19, 18.692], [9.527, 9.123, 15.653], [1.882, 6.638, 16.98], [2.512, 9.549, 13.895], [7.244, 4.291, 15.344], [10.309, 9.992, 17.09], [6.852, 0.076, 17.302], [6.773, 5.867, 14.195], [9.075, 3.082, 18.958], [9.35, 6.46, 12.213], [5.663, 1.444, 16.844], [8.529, 5.573, 18.945], [6.871, 5.504, 16.891], [2.739, 4.749, 13.581], [2.617, 6.043, 14.876], [8.964, 4.947, 15.548], [1.821, 1.603, 20.54], [5.163, 7.007, 16.831], [8.914, 8.121, 18.75], [0.126, 5.416, 17.506]]}, "structure_after_r2SCAN": {"cell_angstrom": [10.5, 10.5, 30.0], "elements": "O O O O O O O O O Si O O Si Si O Si Si Si O O O O O O O Si O O O O O Si O O O O O O O O O O Si Si Si O Si O O O Si O O O Si Si O O Si Si Si O Si O Si Si O O Si O Si Si O Hf O O Hf Hf Hf O O Hf Hf O O O O Hf O O O O Hf Hf Hf Hf Hf O O O O Hf Hf O O O Hf O Hf O O O Hf Hf O O Hf O O Hf O Hf O O O Hf Hf O O O O O O Hf O O O O O O O O O O O O Dy O Te Dy O Te O O O O O Te O O Te O O Te Te O O", "tags": "01101110110101000101001000100111001000011100110111111101000100000100111121112212122111121122111111222112222212221121222222121221111122122212111111111111111111111111111", "positions_angstrom": [[2.528, 2.356, 7.872], [2.373, 8.543, 11.262], [9.761, 0.301, 10.532], [9.384, 2.866, 5.599], [4.945, 0.92, 16.629], [9.704, 2.11, 12.112], [0.32, 8.688, 12.848], [5.701, 1.542, 8.257], [4.902, 4.948, 12.839], [2.456, 8.663, 9.606], [9.777, 0.232, 5.869], [8.403, 4.118, 12.135], [1.121, 2.605, 8.646], [8.182, 2.583, 11.716], [4.651, 5.591, 5.329], [5.046, 5.304, 8.483], [5.757, 1.38, 6.644], [10.291, 9.598, 9.638], [10.267, 6.33, 7.684], [7.098, 1.935, 12.709], [6.161, 8.542, 7.987], [0.676, 4.146, 8.489], [5.666, 7.639, 12.847], [8.3, 8.687, 6.317], [2.06, 7.514, 8.47], [2.782, 2.344, 6.253], [1.39, 0.472, 12.057], [6.246, 7.569, 5.544], [6.214, 5.723, 7.452], [9.993, 8.226, 10.424], [1.366, 9.829, 9.298], [8.494, 5.494, 11.342], [2.756, 3.814, 5.565], [6.211, 10.37, 6.17], [7.576, 2.474, 10.177], [10.495, 1.789, 7.804], [9.468, 9.701, 8.323], [2.093, 6.323, 6.16], [4.251, 1.66, 6.031], [3.984, 9.066, 9.31], [1.107, 2.238, 10.207], [6.362, 8.562, 10.465], [6.706, 8.83, 6.49], [8.045, 3.649, 6.185], [1.783, 9.441, 12.528], [5.207, 1.763, 10.871], [3.29, 5.213, 6.148], [8.157, 8.719, 12.371], [4.572, 1.569, 13.503], [4.85, 6.619, 9.411], [6.095, 6.062, 12.848], [5.514, 3.977, 9.323], [5.927, 10.169, 12.428], [11.623, 8.109, 15.728], [1.117, 7.121, 7.199], [5.634, 1.255, 12.382], [1.428, 1.684, 5.604], [7.371, 4.934, 5.357], [9.78, 4.975, 8.451], [0.291, 1.306, 11.247], [6.162, 5.963, 5.846], [6.855, 2.518, 6.209], [9.676, 9.382, 6.752], [8.59, 4.231, 7.625], [10.389, 1.69, 6.173], [5.343, 8.177, 9.3], [3.717, 4.89, 7.678], [0.492, 8.458, 6.507], [6.545, 8.76, 12.05], [9.12, 5.313, 9.875], [5.996, 2.438, 9.616], [9.59, 8.053, 11.997], [4.798, 9.602, 24.257], [4.783, 4.802, 18.91], [4.812, 8.756, 16.771], [3.082, 3.313, 14.887], [3.049, 3.202, 23.827], [3.05, 8.45, 23.824], [1.368, 4.81, 18.823], [8.301, 7.161, 24.193], [4.748, 0.749, 20.588], [4.798, 5.786, 22.726], [6.549, 8.45, 23.825], [4.908, 8.507, 19.852], [8.324, 3.606, 16.687], [9.198, 8.8, 15.95], [8.166, 3.227, 20.003], [1.302, 0.537, 22.726], [1.352, 0.817, 20.528], [1.269, 8.631, 20.371], [1.297, 4.352, 24.25], [6.548, 9.917, 22.437], [1.246, 10.028, 18.818], [6.444, 1.922, 20.125], [6.664, 7.247, 20.106], [10.076, 6.998, 16.717], [8.37, 4.565, 18.513], [6.445, 10.744, 18.862], [1.3, 7.163, 24.193], [4.8, 1.912, 24.199], [3.05, 4.666, 22.435], [8.35, 10.03, 18.724], [4.597, 10.001, 18.448], [10.051, 9.921, 22.433], [3.051, 1.939, 22.245], [10.052, 7.192, 22.239], [10.049, 3.2, 23.82], [1.3, 9.604, 24.251], [9.993, 2.207, 20.092], [8.296, 4.35, 24.246], [6.546, 1.938, 22.239], [8.3, 1.911, 24.19], [10.004, 7.434, 20.154], [3.074, 7.529, 20.133], [6.549, 7.189, 22.241], [10.026, 0.723, 18.702], [6.547, 3.2, 23.82], [10.048, 4.669, 22.432], [10.055, 1.941, 22.237], [1.298, 5.786, 22.725], [3.052, 7.188, 22.241], [8.299, 0.534, 22.724], [1.308, 3.317, 20.419], [4.799, 4.353, 24.252], [8.276, 8.609, 20.229], [8.298, 5.786, 22.724], [4.799, 0.535, 22.73], [1.261, 6.068, 20.466], [8.368, 6.093, 20.66], [4.793, 6.087, 20.593], [2.967, 0.733, 18.547], [3.027, 3.686, 18.437], [3.052, 9.914, 22.433], [10.05, 8.453, 23.821], [6.652, 5.602, 18.89], [4.799, 7.161, 24.196], [1.299, 1.911, 24.196], [6.547, 4.667, 22.43], [6.243, 2.894, 18.1], [8.3, 9.602, 24.25], [8.303, 0.778, 20.532], [5.063, 3.423, 20.29], [5.17, 6.158, 16.846], [7.103, 8.15, 18.078], [6.958, 6.0, 11.432], [3.208, 6.154, 18.681], [3.324, 1.082, 15.116], [2.793, 8.706, 18.363], [10.73, 9.73, 15.318], [3.043, 7.152, 16.635], [2.558, 9.74, 13.894], [8.447, 4.75, 15.049], [11.802, 10.612, 16.613], [7.899, 0.678, 16.864], [7.014, 5.909, 14.159], [10.233, 3.598, 18.568], [9.473, 6.46, 12.196], [6.613, 1.949, 16.462], [9.735, 6.114, 18.576], [8.077, 6.07, 16.529], [3.096, 4.671, 13.611], [3.196, 6.147, 14.656], [10.043, 5.729, 15.038], [2.953, 2.179, 20.121], [6.353, 7.57, 16.408], [10.15, 8.641, 18.358], [1.252, 5.932, 17.107]]}, "notes_on_the_results": {"known_limit": "Where our DFT code holds a lanthanide's 4f shell in the core, it uses pslibrary's PAW files with an added f projector. That projector was set by agreement with VASP, so a repeat in VASP isn't wholly independent. "}, "run_times": ["melt and quench of 2 cells with the learned potential PET-MAD, 64 runs (167 atoms): 2,079 to 9,464 s each on 4 vCPUs (AMD EPYC, Intel Xeon).", "r²SCAN relaxation in our DFT code, 127 runs (167 atoms): 166 to 764 s each on 16 vCPUs (AMD EPYC, Intel Xeon).", "HSE06 single point in our DFT code, 4 runs (167 atoms): 463 to 773 s each on 16 vCPUs (AMD EPYC)."]}